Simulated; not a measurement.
{"formula": "CdAl4Sb4S", "space_group": "R3m", "property": "lattice thermal conductivity", "of": {"temperature_K": 600}, "method": {"name": "the phonons' Boltzmann equation with three-phonon, four-phonon and isotope scattering, and wave-like tunnelling between branches, on forces from r²SCAN+rVV10", "program": "The DFT code, phono3py 4.13 and FourPhonon 1.3, with our own scripts for the force constants", "known_error": "In our test of r²SCAN near 300 K on 44 crystals that are bonded in three dimensions, it lay typically 13% above single crystals' measured values and 50% above polycrystals', and one in ten was off by a factor of 2."}, "notes": ["The crystal is taken as perfectly ordered, and any mixing of its elements on one kind of site, as in a solid solution, would usually lower the conductivity, and greatly if their masses differ widely.", "The conductivity is a mean over directions, for the perfect lattice as it is at 0 K, whether or not that survives to this temperature.", "The force constants were fitted to the forces in 142 randomly displaced supercells, with Born charges found by perturbation theory with r²SCAN.", "The strongest bonds set the cubic forces' share, which says little of a loosely held atom.", "The carriers' medians are weighted by the heat that each mode carries, and that of the free path needn't be the product of the other two. These medians follow whichever modes still carry the heat, so more scattering can raise them.", "Branches are counted from the lowest at each wavevector.", "The phonons' mesh has 867 wavevectors, and a listed mode's share of the heat is that of all its equivalent wavevectors together. The modes nearest Γ also stand for the longer waves that the mesh misses, so their shares, and those of the lowest frequencies, depend on the mesh. The four-phonon rates are sampled at random, so the lifetime and share of a mode that is scattered mostly that way can be far off.", "Tunnelling between branches is in the conductivity, and is left out of the shares of the heat and of the medians.", "The grains' walls are taken to scatter every phonon. The values by axis within one grain have the bulk crystal's tunnelling.", "An element's sites are numbered in the order in which the structure lists them.", "Wavevectors q are in the reciprocal axes of the conventional cell.", "The values leave out spin–orbit coupling.", "The remaining notes are on the crystal's structure and ground state.", "Without spin–orbit coupling, a narrow gap in r²SCAN+rVV10 of a compound of Sb, Te, Hg or Tl can be too wide as well as too narrow.", "With spin–orbit coupling a gap in r²SCAN+rVV10 is usually too narrow, so it needn't be nearer the real one than the gap without."], "structure": {"cell": {"a": 4.325, "c": 52.529}, "sites": [["Cd", "3a", 0, 0, 0], ["Al", "3a", 0, 0, 0.1961], ["Al", "3a", 0, 0, 0.3936], ["Al", "3a", 0, 0, 0.5973], ["Al", "3a", 0, 0, 0.7948], ["Sb", "3a", 0, 0, 0.1452], ["Sb", "3a", 0, 0, 0.5465], ["Sb", "3a", 0, 0, 0.744], ["Sb", "3a", 0, 0, 0.9475], ["S", "3a", 0, 0, 0.3504]], "relaxed_in": "r²SCAN+rVV10", "starting_structure": "a calculated one, made by putting other elements into a structure from the Materials Project or the Crystallography Open Database and relaxing it with the learned potential PET-OMat"}, "values": {"conductivity_W_per_m_K": 5.3, "conductivity_by_axis_W_per_m_K": {"a": 6.3, "b": 6.3, "c": 3.3}, "isotopically_pure_conductivity_W_per_m_K": 5.4, "conductivity_in_100_nm_grains_W_per_m_K": 3.3, "conductivity_by_axis_within_one_100_nm_grain_W_per_m_K": {"a": 4.2, "b": 4.2, "c": 1.5}, "frequency_below_which_heat_is_carried_in_100_nm_grains_cm-1": {"50%": 65, "90%": 107}, "percent_of_heat_by_the_lowest_three_branches_in_100_nm_grains": 28, "lattice_thermal_diffusivity_mm2_per_s": 3.7, "isochoric_heat_capacity_MJ_per_m3_K": 1.43, "heat_carriers": {"median_free_path_nm": 43, "median_speed_km_per_s": 2.3, "median_lifetime_ps": 18, "percent_of_heat_capacity_that_carries_half_the_heat": 1.7}, "frequency_below_which_heat_is_carried_cm-1": {"50%": 50, "90%": 94}, "percent_of_heat_by_frequency_cm-1": {"0 to 20": 14, "20 to 40": 28, "40 to 60": 17, "60 to 80": 22, "80 to 100": 11, "100 to 120": 4, "over 120": 4}, "percent_of_heat_by_branch": {"1": 17, "2": 17, "3": 10, "4": 6, "5": 8, "6": 5, "7 to 30": 37}, "modes_that_carry_the_most_heat": [{"branch": 1, "at": "q = (1/17, 0, 0)", "equivalent_wavevectors": 6, "frequency_cm-1": 12, "speed_km_per_s": 2.4, "lifetime_ps": 260, "percent_of_heat": 4.8}, {"branch": 2, "at": "q = (1/17, 0, 0)", "equivalent_wavevectors": 6, "frequency_cm-1": 14, "speed_km_per_s": 2.6, "lifetime_ps": 210, "percent_of_heat": 4.4}, {"branch": 3, "at": "q = (1/17, 0, 0)", "equivalent_wavevectors": 6, "frequency_cm-1": 25, "speed_km_per_s": 4.7, "lifetime_ps": 61, "percent_of_heat": 4.1}, {"branch": 1, "at": "q = (1/17, 0, 1)", "equivalent_wavevectors": 6, "frequency_cm-1": 22, "speed_km_per_s": 2.6, "lifetime_ps": 100, "percent_of_heat": 2.2}, {"branch": 5, "at": "q = (0, 0, 1)", "equivalent_wavevectors": 2, "frequency_cm-1": 32, "speed_km_per_s": 4.9, "lifetime_ps": 56, "percent_of_heat": 2.1}, {"branch": 1, "at": "q = (0, 1/17, 1)", "equivalent_wavevectors": 6, "frequency_cm-1": 17, "speed_km_per_s": 2.0, "lifetime_ps": 120, "percent_of_heat": 1.6}, {"branch": 2, "at": "q = (0, 1/17, 1)", "equivalent_wavevectors": 6, "frequency_cm-1": 24, "speed_km_per_s": 2.7, "lifetime_ps": 59, "percent_of_heat": 1.5}, {"branch": 2, "at": "q = (1/17, 1/17, 1)", "equivalent_wavevectors": 12, "frequency_cm-1": 28, "speed_km_per_s": 2.4, "lifetime_ps": 52, "percent_of_heat": 1.4}], "heat_capacity_weighted_anharmonic_linewidth_percent_of_frequency": 1.9, "cubic_forces_at_classical_thermal_displacements_percent_of_harmonic": 25, "four_phonon_percent_of_heat_carrying_phonons_scattering": 32, "tunnelling_percent_of_conductivity": 2}, "ground_state": {"method": "r²SCAN+rVV10", "program": "dft", "energy_above_hull_meV_per_atom": 16, "magnetic_order": "none"}, "notes_on_the_results": {"notes": ["The conductivity would be 61% higher without four-phonon scattering, and unchanged in the relaxation-time approximation.", "Our own correction for the longest sound waves, which phono3py's mesh samples poorly, gives 11% of the conductivity.", "By the fitted force constants, the lowest optical mode at Γ is 33 cm⁻¹, moving the atoms mostly perpendicular to c, with 54% of its kinetic energy on Sb (22% on Sb4 and 16% on Sb2), 28% on Cd and 12% on Al; and the lowest mode of the waves that double the cell, at q = (0, 0, 3/2), is 20 cm⁻¹, moving the atoms mostly perpendicular to c, with 73% of its kinetic energy on Sb (26% on Sb1 and 20% on Sb2) and 16% on Al. Under 40 cm⁻¹ the fit can be off by tens of cm⁻¹, and can hide a weak instability.", "A separate calculation of its harmonic spectrum, by frozen waves, found no imaginary mode at its own wavevectors."]}, "run_times": {"this_property": ["Drawing of randomly displaced supercells: 1 s on 4 vCPUs (AMD EPYC).", "r²SCAN+rVV10 single point, 146 runs: from 7 s (30 atoms, 8 k-points) to 32 s (50 atoms, 24 k-points) on 16 vCPUs (AMD EPYC), summing to 27 min.", "r²SCAN DFPT permittivity and Born charges with their ground state (10 atoms, 100 k-points, 200-point k-mesh for the density and further k-points of its own for the field's response): 58 s on 16 vCPUs (AMD EPYC).", "phono3py and FourPhonon, phonon Boltzmann transport with three-phonon scattering and randomly sampled four-phonon processes, after a fit of force constants to given forces (10 atoms, 867 three-phonon q-points): 2.8 min on 16 vCPUs (AMD EPYC).", "Together these used 8.1 vCPU-hours."]}}